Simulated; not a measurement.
{"fragment": "RuO4", "formula": "RuO4", "covered_by": "Si*, 14 in the cell, or 14.4 a nm²", "face": "CsCl-type RuSi(110)", "about": "Part of a network of reactions for the thermal atomic layer deposition of RuSi on itself. The slab was cut from the crystal at rev-vdW-DF2's lattice (a = 2.931 Å), and is 6.3 Å thick, with its lowest 50% of atoms held and Ru and Si outermost. In rev-vdW-DF2 it had the lowest surface energy of 8 endings of 5 low-index faces that aren't polar, each in its smallest cell, at chemical potentials midway between those of the film's equilibria with its two neighbouring solids. In rev-vdW-DF2's tests of this slab with Cl, CO and an adatom, a finer k-mesh than the energies' moved an energy of adsorption by up to 0.03 eV (1.5%), a wider cell (where the site was the same) by 0.02 eV (1.1%), and more held layers by 0.04 eV (2.2%), where the percentages are of those energies' mean size. The film is taken to be this form of the crystal, though it may grow in another, or be amorphous.", "method": "Plane-wave PAW DFT in our DFT code. rev-vdW-DF2 made the structures and vibrations, from starts that learned potentials proposed, and r²SCAN+rVV10, optB88-vdW and RPBE are single points on those structures. optB88-vdW is close kin to rev-vdW-DF2, so their agreement shows little. RPBE has no dispersion, so it binds large fragments too weakly, to the slab and to each other. A star marks what is adsorbed. Energies are electronic, with no zero-point energy unless they say so. PET-MAD ran with D3 dispersion. The slab is Ru32Si32, with its lowest 32 atoms held, in a cell of 0.97 nm² by 25 Å, with a dipole correction. Its k-mesh is 2×2 shifted for structures and 3×3 for energies, which are extrapolated from a Gaussian smearing of 0.2 eV. Each energy had a search for lower electronic states. rev-vdW-DF2's also tested for a magnet, and the other methods have spin only where it found one. In a bond or a structure the slab's atoms are marked (s) and the layer's (l), and z is from the slab's highest atom under the layer alone. Atoms count as bonded within 1.22 times the sum of their covalent radii plus 0.1 Å, and hollows of different stacking aren't told apart. Wavenumbers are with the slab held still, so by the reduced mass the stretch of a bond to one of its atoms is too low, by up to about half where that atom is much the lighter. The layer is held still too, so the stretch of a heavy atom's bond to one of its light atoms can be several times too low. The layer serves as the surface. Its atoms stay near their places in the lowest arrangement found in which all touch the slab, and none of the slab's moves by over about 1.8 Å. Each energy is taken against that layer alone. Whatever the equation names is added to the whole layer. Whether such a layer would form, or last at a process's temperature, isn't tested here.", "the_layer_alone_in_rev-vdW-DF2": {"copies_by_their_bonds": {"Si to 1 Ru and 1 Si": 10, "Si to 2 Ru and 1 Si": 4}, "contacts_of_bonding_length_between_copies": {"Si–Si": 22}}, "known_errors": ["Against 9 binding energies of H, O and small molecules on Ru, Rh and Ir, derived from measurements, the mean absolute error was 0.33 eV (29% of the mean size) in rev-vdW-DF2, 0.49 (43%) in r²SCAN+rVV10, 0.33 (29%) in optB88-vdW and 0.29 (25%) in RPBE. In rev-vdW-DF2, all of them were too strong. RPBE's error is mostly that of NH₃ and two alkanes, which it binds too weakly or not at all. In rev-vdW-DF2, 7 differences between them of over 0.2 eV (0.61 on average) were 25% off, and 100% had the right sign. So rev-vdW-DF2 missed our pass mark (0.2 eV and 25%, with differences under 50% off and 85% right in sign). Trends between faces are barely tested. No measured case had a halogen, a precursor or a large ligand, or was on Mo or a compound.", "In all 26 whole reactions that were checked against tabulated enthalpies (of metal halides, carbonyls and RuO₄), all four methods put the way from the gaseous precursor to the film too far uphill, by a mean 1.6 to 1.9 eV a molecule (47% to 57% of the mean size). Their spread doesn't show this error, and how it's shared among the steps is unknown.", "That check is of clean faces. Among spectators only two values were checked, water's binding among O on Ru and CO's barrier to burning among O on Rh (with 0.44 of a layer, against the measured 0.5), and the mean absolute error was 0.18 eV (20% of the mean size) in rev-vdW-DF2, 0.33 (37%) in r²SCAN+rVV10, 0.18 (21%) in optB88-vdW and 0.27 (30%) in RPBE. These are too few for a pass.", "A lower arrangement may exist. A fragment that is no step's reactant has seldom had such a start.", "Of 161 random states and tops on covered faces, a search twice as long from another seed found one lower by over 0.1 eV for 29 (18%), by 1.12 eV at most, and only a higher one for 25. It found one for 1 of the 2 that had none.", "In 14 random cases with no spin in the narrower cells, VASP's r²SCAN+rVV10 gave the saddles' heights over their two ends within 0.008 eV of this program's on average (1.0% of their mean size), and 0.04 eV at worst."], "search": "The learned potential PET-MAD relaxed 112 starts, and then 96 changes to the lowest. The starts brought the free molecule down onto the layer, and as that could bond its centre to the surface, 72 more were docked. Another learned potential relaxed the lowest again, with more starts. DFT relaxed 2 of the proposed structures.", "reaction": "RuO4(g) → RuO4*", "its_energy_eV": {"covered": {"rev-vdW-DF2": -7.97, "r²SCAN+rVV10": -9.18, "optB88-vdW": -8.21, "RPBE": -6.28, "range": "2.90 eV, 37% of their mean size (1.21 eV without RPBE)", "signs": "agree"}, "clean": {"rev-vdW-DF2": -4.74, "r²SCAN+rVV10": -5.44, "optB88-vdW": -5.25, "RPBE": -3.15}}, "rise_from_the_clean_face_eV": {"rev-vdW-DF2": -3.23, "r²SCAN+rVV10": -3.74, "optB88-vdW": -2.96, "RPBE": -3.13, "range": "0.78 eV, 24% of their mean size (0.78 eV without RPBE)", "signs": "agree"}, "in_rev-vdW-DF2": {"bonded": "Ru to 3 Si; O to 2 Si (×2); O to 1 Si (×2)", "bonded_on_the_clean_face": "Ru to 1 Ru and 3 Si; O to 1 Si (×4)", "bonds_to_the_slab_Å": {"Ru1–Si(l)": [2.22, 2.69, 2.85], "O2–Si(l)": [1.71, 1.74], "O3–Si(l)": [1.7, 1.72], "O4–Si(l)": [1.62], "O5–Si(l)": [1.65]}, "own_bonds_Å": {"Ru1–O2": 2.21, "Ru1–O3": 2.39, "Ru1–O4": 2.05, "Ru1–O5": 1.98}, "bader_charge_e": -5.31, "bader_charges_e": {"Ru1": 0.47, "O2": -1.58, "O3": -1.6, "O4": -1.3, "O5": -1.29}, "work_function_eV": {"the_layer_alone": 4.31, "with_it": 4.91}, "structure_Å": "Ru1 0.00 0.00 3.62; O2 -1.07 -1.84 3.04; O3 1.53 -1.80 3.25; O4 1.06 1.48 4.57; O5 -1.66 1.08 3.66; Si(l) 0.69 0.70 1.64; Si(l) 0.31 -2.50 2.29; Si(l) 1.24 2.35 3.22; Si(l) -2.57 -1.99 2.20; Si(l) 2.96 -1.66 2.31; Si(l) -2.37 1.49 2.23"}, "doubts": ["Some of these results are doubtful; see the notes after them."], "notes_on_the_results": {"doubts": ["RuO4* moves an atom of the slab or the layer by 1.23 Å, so it doesn't simply lie on the face as that was cut.", "On PET-MAD 12 of 112 starts of RuO4* broke up, so it may split as it lands. Its state is only the lowest that stayed whole."]}, "run_times": ["a search for a fragment's layers with the learned potential PET-MAD (84 atoms): 1,604 s on 16 vCPUs (AMD EPYC).", "anneals by molecular dynamics, and relaxations with a learned potential, and not DFT (78 atoms): 102 s on one shared H100.", "relaxations with a learned potential, and not DFT, 2 runs (78 to 83 atoms): 2 to 11 s each on one shared H100.", "rev-vdW-DF2 relaxation of a slab in our DFT code, 7 runs (78 to 83 atoms): 53 to 260 s each on 16 vCPUs (AMD EPYC, Intel Xeon).", "rev-vdW-DF2 single point on a slab in our DFT code, with a search for lower electronic states, 4 runs (78 to 83 atoms): 32 to 257 s each on 16 vCPUs (AMD EPYC, Intel Xeon).", "a search for a fragment's poses with the learned potential PET-MAD (83 atoms): 1,130 s on 16 vCPUs (AMD EPYC).", "r²SCAN+rVV10 single point on a slab in our DFT code, with a search for lower electronic states, 2 runs (78 to 83 atoms): 90 to 114 s each on 16 vCPUs (AMD EPYC).", "optB88-vdW single point on a slab in our DFT code, with a search for lower electronic states, 2 runs (78 to 83 atoms): 34 to 37 s each on 16 vCPUs (AMD EPYC).", "RPBE single point on a slab in our DFT code, with a search for lower electronic states, 2 runs (78 to 83 atoms): 26 to 70 s each on 16 vCPUs (AMD EPYC, Intel Xeon).", "rev-vdW-DF2 force constants of an adsorbate by finite differences in our DFT code (83 atoms): 337 s on 16 vCPUs (AMD EPYC)."]}